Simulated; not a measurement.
{"material": "Zr₃In on ZnO(0001)", "family": "contacts to zinc oxide and gallium oxide", "design": {"semiconductor": "ZnO", "face": "(0001)", "contact": "Zr3In"}, "name": "Zr₃In on ZnO(0001)", "semiconductor": "ZnO", "semiconductor_face": "(0001)", "contact": "Zr3In", "contact_structure": "relaxed from COD 1539279", "contact_space_group": "Pm-3m", "spin": "none, so any magnetic order is left out", "terminating_element": null, "segregated_element": null, "method": "Periodic cells of alternating semiconductor and contact, each with two interfaces and its own orientation of the contact, which takes the strain. The learned potential PET-MAD chose each cell's endings and arrangement. Our DFT code then relaxed all but the semiconductor's middle in r²SCAN (PAW, 480 eV). A barrier joins r²SCAN's Fermi level to the bulk's HSE06 band edges through the electrostatic potential in that middle, with spin–orbit coupling in the valence edge. It is the named face's, and the interface energy is the mean of that face's and the opposite one's. The interface energy is against the bulk semiconductor and the strained contact, whose strain energy is the learned potential's, at the chemical potentials given, which are in the middle of any range that is left free, and against the pure element for any added atoms. That with no reservoir has each cell at the potentials that favour it least, of those that the two crystals allow. A relaxation has settled once its forces are under 0.12 eV/Å and the next step promises under 0.03 eV, or once they are under 0.35 eV/Å and two steps have gained under 0.03 eV.", "check_against_measurements": {"summary": "This method failed its comparison with measurements on such contacts. Against published electron barriers of 28 contacts on ZnO and β-Ga₂O₃, it was 0.57 eV off (root mean square), and 0.28 eV too low on average. The difference between two contacts was 0.75 eV off, which is worse than the 0.25 eV of predicting none, as it makes barriers vary with the metal far more than measured ones do. Compounds and interface energies are unchecked. That comparison came before the search was made to favour stoichiometric faces, and a rerun of most of its cases was still worse than predicting none. The calculated gaps of ZnO and β-Ga₂O₃ are only 2.50 and 4.19 eV, against a measured 3.35 (as quoted in Allen's thesis, University of Canterbury, 2008) and 4.88 (as quoted by Mock et al., Physical Review B 96, 245205, 2017), so hole barriers are probably too low. So these values are this method's, and aren't known to be a real contact's.", "properties": {}}, "notes": ["on this polar face the barrier is rough, as the potential's slope in the semiconductor's middle is followed in a straight line to the face", "every interface is clean and at 0 K; the search lets the outer 3 to 4 Å of each crystal mix, which for a reactive metal can take up most or all of the contact, as that may be only 11 Å thick", "the search is short and can miss the lowest arrangement, and the barriers have no image lowering or band bending", "the k-mesh is shifted to leave out the zone's centre, so states at a band's very edge aren't sampled; a negative barrier means that the Fermi level lies in the band, and its size is rough", "VASP supplied the band edges' small steps from the k-mesh to the true extrema, and the spin–orbit shift", "in choosing the cells, any more or less O than a stoichiometric face has was priced at whichever end of the semiconductor's range of chemical potentials favours it least", "the search could add or remove outer atoms, so the element that meets the contact needn't be the one that usually ends this face"], "caution": "Some of these results are doubtful; see the notes after them.", "electron_barrier_eV": -0.43, "hole_barrier_eV": 2.92, "hse06_band_gap_eV": 2.5, "interface_energy_J_per_m2": -5.54, "interface_energy_with_no_reservoir_J_per_m2": -3.06, "values_are": "means over the cells", "cells_without_a_result": 0, "barrier_standard_error_eV": 0.27, "barrier_standard_error_is": "from the 0.27 eV by which such a contact's cells usually scatter", "chemical_potentials_against_the_elements_eV": {"Zn": -1.64, "O": -1.64, "Zr": -0.2, "In": -0.61}, "cells": [{"contact_face": "(111)", "contact_strains_percent": [2.6, 2.6], "area_angstrom2": 36.3, "formula": "In4O38Zn32Zr19", "electron_barrier_eV": -0.43, "hole_barrier_eV": 2.92, "interface_energy_J_per_m2": -5.54, "rough_electron_barrier_at_the_opposite_face_eV": 0.03, "depth_of_the_deepest_atom_whose_bonding_differs_from_the_bulks_angstrom": 5.5, "k_mesh": [6, 6, 1], "largest_force_eV_per_angstrom": 0.109, "relaxation_settled": true, "thickest_mixed_layer_angstrom": 3.1, "contact_atoms": 23, "contact_atoms_over_3.6_angstrom_from_the_semiconductors": 8, "structure_from_the_learned_potential": {"lattice_angstrom": [[6.478, 0.0, 0.0], [-3.239, 5.61, 0.0], [3.107, -2.197, 36.881]], "species": ["In", "Zr", "Zr", "Zr", "O", "O", "O", "Zr", "Zr", "Zr", "O", "O", "Zn", "Zr", "Zn", "Zn", "Zn", "O", "O", "O", "O", "Zn", "Zn", "Zn", "Zn", "O", "O", "O", "O", "Zn", "Zn", "Zn", "Zn", "O", "O", "O", "O", "Zn", "Zn", "Zn", "Zn", "O", "O", "O", "O", "Zn", "Zn", "Zn", "Zn", "O", "O", "O", "O", "Zn", "Zn", "Zn", "Zn", "O", "O", "O", "O", "Zn", "Zn", "Zn", "Zn", "Zn", "Zn", "Zn", "Zn", "O", "O", "O", "O", "O", "O", "Zr", "Zr", "Zr", "O", "O", "O", "Zr", "Zr", "In", "Zr", "Zr", "In", "Zr", "Zr", "Zr", "In", "Zr", "Zr"], "cartesian_positions_angstrom": [[2.281, 3.547, -15.875], [0.788, 0.758, -15.473], [-1.032, 3.466, -15.467], [3.976, 0.557, -15.399], [-1.667, 3.269, -13.38], [1.294, 1.221, -13.366], [3.822, 0.879, -13.327], [2.643, 2.927, -13.073], [-0.668, 1.434, -12.705], [-0.918, 5.069, -12.619], [2.955, 4.964, -12.268], [0.753, 3.705, -12.25], [4.521, 2.824, -10.603], [1.721, 4.541, -10.528], [2.563, 1.606, -10.291], [0.072, 1.582, -9.92], [-1.598, 5.031, -9.882], [1.628, 4.647, -8.418], [3.241, 1.857, -8.242], [-0.037, 1.866, -7.979], [-1.608, 4.702, -7.94], [1.645, 2.78, -7.544], [4.799, 2.8, -7.484], [3.303, 0.028, -7.517], [3.19, 5.582, -7.454], [-0.02, -0.009, -5.514], [4.845, 2.806, -5.513], [0.029, 5.614, -5.561], [1.627, 2.814, -5.582], [1.613, 4.658, -4.876], [3.232, 1.869, -4.89], [-1.607, 4.681, -4.908], [-0.001, 1.878, -4.907], [1.619, 4.675, -2.929], [3.239, 1.87, -2.929], [-1.619, 4.675, -2.929], [0.0, 1.87, -2.929], [0.0, 0.0, -2.296], [4.858, 2.805, -2.296], [0.0, 5.61, -2.296], [1.619, 2.805, -2.296], [0.0, 0.0, -0.316], [4.858, 2.805, -0.316], [0.0, 5.61, -0.316], [1.619, 2.805, -0.316], [1.619, 4.675, 0.316], [3.239, 1.87, 0.316], [-1.619, 4.675, 0.316], [0.0, 1.87, 0.316], [1.619, 4.675, 2.296], [3.239, 1.87, 2.296], [-1.619, 4.675, 2.296], [0.0, 1.87, 2.296], [0.0, 0.0, 2.929], [4.858, 2.805, 2.929], [0.0, 5.61, 2.929], [1.619, 2.805, 2.929], [0.017, 0.068, 4.956], [4.831, 2.773, 4.935], [0.02, 5.588, 4.91], [1.577, 2.784, 4.941], [1.655, 4.666, 5.511], [3.216, 1.848, 5.676], [-1.622, 4.661, 5.237], [-0.042, 1.91, 5.778], [1.889, 2.633, 7.624], [3.48, 0.514, 7.797], [0.174, 0.172, 8.053], [-0.736, 2.813, 8.164], [1.794, 4.754, 7.52], [-1.238, 4.844, 8.454], [4.371, 1.638, 9.167], [6.432, -0.17, 10.164], [-0.062, 3.066, 10.214], [0.829, 5.214, 11.258], [-1.236, 4.903, 10.594], [2.002, 3.518, 10.79], [5.233, 1.408, 10.902], [1.955, 1.45, 11.225], [4.061, 3.308, 11.384], [-1.179, 5.042, 12.78], [1.801, 1.451, 13.307], [3.81, 3.879, 13.568], [5.449, 1.369, 13.925], [0.689, 4.435, 13.507], [3.704, 0.4, 16.236], [2.129, 3.178, 16.053], [0.551, 0.288, 16.281], [-1.046, 3.255, 16.296], [0.58, 2.284, 18.656], [-1.081, 5.045, 18.866], [3.699, 2.254, 18.657], [2.161, 4.99, 18.672]]}, "structure_relaxed_in_r2scan": {"lattice_angstrom": [[6.478, 0.0, 0.0], [-3.239, 5.61, 0.0], [2.956, -2.216, 37.073]], "species": ["In", "Zr", "Zr", "Zr", "O", "O", "O", "Zr", "Zr", "Zr", "O", "O", "Zn", "Zr", "Zn", "Zn", "Zn", "O", "O", "O", "O", "Zn", "Zn", "Zn", "Zn", "O", "O", "O", "O", "Zn", "Zn", "Zn", "Zn", "O", "O", "O", "O", "Zn", "Zn", "Zn", "Zn", "O", "O", "O", "O", "Zn", "Zn", "Zn", "Zn", "O", "O", "O", "O", "Zn", "Zn", "Zn", "Zn", "O", "O", "O", "O", "Zn", "Zn", "Zn", "Zn", "Zn", "Zn", "Zn", "Zn", "O", "O", "O", "O", "O", "O", "Zr", "Zr", "Zr", "O", "O", "O", "Zr", "Zr", "In", "Zr", "Zr", "In", "Zr", "Zr", "Zr", "In", "Zr", "Zr"], "cartesian_positions_angstrom": [[2.248, 3.614, -15.936], [0.656, 0.776, -15.565], [-1.047, 3.49, -15.533], [3.859, 0.653, -15.591], [-1.43, 3.249, -13.487], [1.09, 1.415, -13.456], [3.61, 1.07, -13.538], [2.643, 3.037, -13.169], [-0.901, 1.093, -12.801], [-0.956, 5.142, -12.74], [3.368, 4.876, -12.341], [0.97, 4.341, -12.242], [4.614, 2.846, -10.765], [1.934, 4.511, -10.426], [2.663, 1.606, -10.246], [0.109, 1.558, -10.048], [-1.634, 5.056, -9.874], [1.628, 4.633, -8.35], [3.222, 1.849, -8.184], [-0.059, 1.863, -8.053], [-1.575, 4.707, -7.911], [1.603, 2.753, -7.541], [4.8, 2.805, -7.516], [3.321, 0.022, -7.494], [3.221, 5.6, -7.484], [-0.02, -0.008, -5.523], [4.84, 2.803, -5.517], [0.031, 5.613, -5.524], [1.612, 2.805, -5.569], [1.62, 4.655, -4.885], [3.229, 1.874, -4.901], [-1.61, 4.678, -4.925], [-0.017, 1.874, -4.914], [1.619, 4.675, -2.929], [3.239, 1.87, -2.929], [-1.619, 4.675, -2.929], [0.0, 1.87, -2.929], [0.0, 0.0, -2.296], [4.858, 2.805, -2.296], [0.0, 5.61, -2.296], [1.619, 2.805, -2.296], [0.0, 0.0, -0.316], [4.858, 2.805, -0.316], [0.0, 5.61, -0.316], [1.619, 2.805, -0.316], [1.619, 4.675, 0.316], [3.239, 1.87, 0.316], [-1.619, 4.675, 0.316], [0.0, 1.87, 0.316], [1.619, 4.675, 2.296], [3.239, 1.87, 2.296], [-1.619, 4.675, 2.296], [0.0, 1.87, 2.296], [0.0, 0.0, 2.929], [4.858, 2.805, 2.929], [0.0, 5.61, 2.929], [1.619, 2.805, 2.929], [0.056, 0.065, 4.915], [4.826, 2.758, 4.964], [0.025, 5.594, 4.884], [1.579, 2.81, 4.909], [1.678, 4.692, 5.485], [3.152, 1.851, 5.707], [-1.598, 4.649, 5.263], [0.001, 1.89, 5.8], [2.0, 2.777, 7.855], [3.476, 0.513, 7.771], [0.179, 0.119, 8.171], [-0.514, 2.768, 8.311], [1.848, 4.836, 7.439], [-1.143, 4.805, 8.564], [4.429, 1.655, 9.088], [6.419, -0.119, 10.204], [-0.121, 2.913, 10.506], [0.882, 5.037, 11.358], [-1.296, 4.864, 10.66], [1.969, 3.36, 10.731], [4.912, 1.353, 10.933], [2.308, 1.34, 11.259], [3.964, 3.319, 11.424], [-1.203, 4.958, 12.806], [2.036, 1.31, 13.508], [3.779, 3.931, 13.737], [5.422, 1.318, 13.96], [0.612, 4.245, 13.533], [3.583, 0.35, 16.294], [1.999, 3.156, 16.15], [0.455, 0.319, 16.345], [-1.232, 3.226, 16.395], [0.419, 2.356, 18.766], [-1.25, 5.096, 18.924], [3.54, 2.313, 18.77], [1.991, 5.046, 18.745]]}}], "notes_on_the_results": {"notes": ["in cell 1 one or more of the contact's atoms have at least four O neighbours, as in their oxide, which the mixed layer's thickness can miss; the barrier is that of this reacted interface", "in cell 1 the two interfaces together hold much more O than the semiconductor's formula gives, as the search could add and remove atoms; a real contact with less O to draw on could have another barrier", "at electron barriers under 0.37 eV the Fermi level is inside r²SCAN's own conduction band, whose electrons may hold the barrier up", "in its cell the two crystals have mixed, so the interface isn't abrupt: the barrier there is that of the mixed layer found, and not of the contact's own crystal and face, and the interface energy includes the heat of that reaction, as far as this thin cell and short search let it go", "the search could add or remove atoms at the chemical potentials given, as if from a reservoir, and the interface energy includes what that gained; had the two crystals been their only source, with pure elements left over, the same cells would give −3.06 J/m², or less if those elements reacted in turn"]}, "run_times": ["structure search with the learned potential PET-MAD (93 atoms): 378 s on 16 vCPUs (Intel Xeon).", "r²SCAN relaxation in our DFT code (93 atoms): 148 s on 16 vCPUs (AMD EPYC).", "r²SCAN single point in our DFT code (93 atoms): 257 s on 16 vCPUs (AMD EPYC)."]}